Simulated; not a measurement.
{"formula": "Ca3Cu2Ga7", "space_group": "R-3m", "property": "plasma frequency and Fermi velocity", "method": {"name": "r²SCAN", "program": "The DFT code and BoltzTraP2 26.3.1", "known_error": "In our tests on 28 metals, its plasma frequencies missed the measured ones by 13% in the median and were mostly too high, most of all in the magnets Fe and FeSn, at 1.7 and 2.6 times the measured."}, "notes": ["BoltzTraP2 interpolated the bands from 2128 irreducible k-points. The sums over the Fermi surface are at 300 K, without spin–orbit coupling. The plasma frequency is Drude's, unscreened. All electrons are taken to have one mean free path λ, which isn't calculated. Correlations that make electrons heavier are left out."], "values": {"plasma_frequency_eV": 5.45, "rms_fermi_velocity_1e5_m_per_s": 7.72, "resistivity_times_mean_free_path_1e-16_ohm_m2": 13.6, "lowest_plasma_frequency_eV": 4.28, "highest_plasma_frequency_eV": 5.95, "resistivity_times_mean_free_path_along_best_axis_1e-16_ohm_m2": 11.8, "resistivity_times_mean_free_path_along_worst_axis_1e-16_ohm_m2": 19.9}, "structure": {"cell": {"a": 5.491, "c": 25.404}, "sites": [["Ca", "3a", 0, 0, 0], ["Ca", "6c", 0, 0, 0.1427], ["Cu", "6c", 0, 0, 0.3365], ["Ga", "3b", 0, 0, 0.5], ["Ga", "18h", 0.1626, 0.8374, 0.2553]], "relaxed_in": "r²SCAN", "starting_structure": "a calculated one from the Alexandria database"}, "ground_state": {"method": "r²SCAN", "program": "dft", "energy_above_hull_meV_per_atom": 65, "magnetic_order": "none"}, "notes_on_the_results": {"notes": ["The plasma frequency is 5.95 eV in the ab plane and 4.28 along c, with a root mean square of 5.45. On their own k-mesh, these sums have 0.35 states per eV and atom at the Fermi level.", "The resistivity times λ is 11.8 × 10⁻¹⁶ Ω m² in the ab plane and 19.9 along c, with a harmonic mean of 13.6."]}, "run_times": {"this_property": ["r²SCAN single point with band energies (12 atoms, 196 k-points, bands at 48 k-points): 21 s on 4 vCPUs (AMD EPYC).", "r²SCAN single point with band energies, 9 runs (12 atoms, 196 k-points): from 14 s (bands at 132 k-points) to 39 s (bands at 1,064 k-points) on 16 vCPUs (AMD EPYC), summing to 3.9 min.", "BoltzTraP2, band interpolation and Boltzmann transport, 5 runs (12 atoms, 5 bands): from 9 s (48 irreducible k-points) to 30 s (2,128 irreducible k-points) on 4 vCPUs (Intel Xeon), summing to 76 s.", "Together these used 69 vCPU-minutes."]}}